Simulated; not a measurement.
{"formula": "Si3As4", "space_group": "P-43m", "property": "infrared spectrum", "method": {"name": "r²SCAN, from the harmonic vibrations at Γ and the Born charges", "program": "dft", "known_error": "In our tests of r²SCAN on 200 measured infrared and Raman lines of 41 crystals, half of the frequencies were within 1.6% and nine in ten within 7%, soft ones worst, but no intensity was compared with a measurement."}, "notes": ["By symmetry, the optical modes are A1 + E, seen in Raman spectra alone; 3T2, seen in both Raman and infrared spectra; and 2T1, seen in neither.", "Only a few kinds of bond are examined in naming a mode's motion, so it may also stretch others.", "The lines are at their harmonic, transverse frequencies. Stability away from Γ wasn't calculated. Intensities are areas, averaged over directions and for a mole of the formula as it's written. A relative one has the largest as 100, and is null where symmetry forbids the line. Only the main shares of the kinetic energy are given."], "structure": {"cell": {"a": 5.328}, "sites": [["Si", "3c", 0, 0.5, 0.5], ["As", "4e", 0.224, 0.224, 0.224]], "relaxed_in": "r²SCAN", "starting_structure": "a calculated one from the Materials Project"}, "values": {"infrared_active_lines": 3, "strongest_line_cm-1": 329, "its_intensity_km_per_mol": 714, "total_intensity_km_per_mol": 1169, "highest_polar_longitudinal_frequency_cm-1": 436, "lines": [{"frequency_cm-1": 104, "symmetry": "T1", "relative_intensity": null, "raman_active": false, "kinetic_energy": "As 79%, Si 21%"}, {"frequency_cm-1": 132, "symmetry": "T2", "relative_intensity": 2, "raman_active": true, "kinetic_energy": "As 90%"}, {"frequency_cm-1": 200, "symmetry": "A1", "relative_intensity": null, "raman_active": true, "kinetic_energy": "As 100%"}, {"frequency_cm-1": 223, "symmetry": "E", "relative_intensity": null, "raman_active": true, "kinetic_energy": "As 100%"}, {"frequency_cm-1": 329, "symmetry": "T2", "relative_intensity": 100, "raman_active": true, "kinetic_energy": "Si 81%, As 19%", "motion": "stretches Si–As"}, {"frequency_cm-1": 354, "symmetry": "T1", "relative_intensity": null, "raman_active": false, "kinetic_energy": "Si 79%, As 21%", "motion": "stretches Si–As"}, {"frequency_cm-1": 432, "symmetry": "T2", "relative_intensity": 62, "raman_active": true, "kinetic_energy": "Si 87%", "motion": "stretches Si–As"}]}, "ground_state": {"method": "r²SCAN", "program": "dft", "energy_above_hull_meV_per_atom": 68, "magnetic_order": "none"}, "notes_on_the_results": {"notes": ["The Born charges, as means over directions and each element's atoms, are 1.66 for Si and −1.24 for As. A line's dipole needn't follow from the mean Born charges, since their principal values run from 1.41 to 2.15 for Si and from −1.55 to −0.64 for As. A flat surface's strongest phonon polariton, at which the permittivity is −1, lies at 337 cm⁻¹.", "The remaining notes are on the crystal's structure and ground state.", "At its size, the gap in r²SCAN is typically 20 to 40% too narrow, by our tests, and can be under half the real one."]}, "run_times": {"this_property": ["r²SCAN DFPT Γ-point phonons, permittivity and Born charges with their ground state (7 atoms, 256 k-points, 2,048-point k-mesh for the density and further k-points of its own for the field's response): 41 s on 16 vCPUs (Intel Xeon)."]}}